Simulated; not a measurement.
{"step": "H in the O vacancy → the vacancy + H on a nearby anion, in a cell of charge +1", "site": "a vacancy of O", "place": "1.9 Å into the amorphous Al₂O₃ from interface 2, amorphous InGa₃Zn₂O₈ over amorphous Al₂O₃", "stack": "amorphous Al₂O₃ on amorphous InGa₃Zn₂O₈", "series": ["the reactions of one O vacancy (at O73, a vacancy of O) in a stack of amorphous Al₂O₃ on amorphous InGa₃Zn₂O₈, by the reagent", "the step H in the O vacancy → the vacancy + H on a nearby anion, in a cell of charge +1, at the O vacancy of amorphous Al₂O₃ in a stack of amorphous Al₂O₃ on amorphous InGa₃Zn₂O₈, by its depth at interface 2, amorphous InGa₃Zn₂O₈ over amorphous Al₂O₃", "H in the O vacancy → the vacancy + H on a nearby anion, in a cell of charge +1, at the vacancy that O73 leaves in a stack of amorphous Al₂O₃ on amorphous InGa₃Zn₂O₈, and in stacks made from the same glass, by the channel's share of In among In and Ga"], "model": "The clean cell has 270 atoms and is 11.0 × 11.0 Å in the plane. It repeats 14 Å of amorphous InGa₃Zn₂O₈ and 11 Å of amorphous Al₂O₃, with no vacuum. The periodic stack has 14 Å of amorphous InGa₃Zn₂O₈ and 11 Å of amorphous Al₂O₃, with two abrupt interfaces and no hydrogen. Both glasses were melted and quenched together, with walls to keep their cations from mixing, on the learned potential NEP89, and then annealed on the learned potential PET-MAD, while a restraint kept the layers from polarising along the normal. This one was chosen from 8 that r²SCAN relaxed, by their energies, gaps, built-in fields and odd coordinations. It was quenched as InGaZnO₄, and Ga then replaced half of the In, evenly in depth and on the sites with fewer neighbours. r²SCAN aged it by keeping whichever of 1022 local disturbances lowered it, and relaxed its atoms and its period at a fixed area. The glass rearranged on that replacement, with atoms moving by up to 2.2 Å, so a site may have other neighbours than in the InGaZnO₄ stack. It is one model of many possible local structures.", "method": "Plane-wave PAW DFT in our DFT code, with waves that fade out about a cutoff of 510 eV and end at 561, the one k-point (¼, ¼, ¼) and 0.01 eV of Gaussian smearing. A model of springs sketched routes for this step, with its possible partners and the sides from which they meet. A learned potential followed those, and proposed 4 routes. The meta-GGA r²SCAN took a single point at each one's top, and relaxed the ends of the lowest 3, with all atoms free in a fixed lattice. It ran a climbing-image nudged elastic band of five inner images on 1 of them. The screened hybrid HSE06 then relaxed that route's ends and band again. The values in the double range-separated hybrid HISS are single points on HSE06's structures. A charge's periodic images are removed by this study's own solution of Komsa and Pasquarello's model for layered dielectrics. A band edge is the bulk's in the same functional, lined up by the potential in its layer. Every functional's start, top and end were solved with a search for lower electronic states. This is one step at one site of one model, and another mechanism can be lower. The energies have no vibrations, tunnelling or temperature.", "known_errors": "Against 10 measured activation energies of H₂'s reaction with dangling bonds and of the H's loss, with zero-point terms, HSE06 was 0.35 eV off on average (16% of their size). That missed our marks, but beat predicting no change between like cases. The others' mean misses were: HISS 0.36 eV (17%), r²SCAN 0.39 eV (18%). At the Si and Ge of a channel, its barriers counted from H₂ in the gas were on average 0.33 eV too low (21%), and its energies to free an H atom 0.48 eV too high (18%). Some of the measured barriers count from H₂ dissolved in the oxide, which could move that first error by 0.1 eV (6%) either way. Those are all in Si, SiGe, SiC or SiO₂, and no other material's, passivant's or step's energy was checked. In 162 cases drawn at random, a wider search from another seed found a top over 0.1 eV lower in r²SCAN for 11, by up to 1.05 eV (65% of its barrier). In 124 cases, VASP's r²SCAN barrier on the same structures differed by 0.01 eV on average (0.9%).", "notes": ["In HSE06 the path passes a well of at least 0.22 eV, so it is more than one step, and only one of its tops was climbed."], "conventions": "The reaction energy is the end's less the start's. Each is this route's own local minimum, with the reactants or the products side by side, and their lowest form can lie well under it. Atoms keep their numbers in the clean stack, but for added ones and the site's own H, which follow those, and z runs across the layers. Each near atom is given in one periodic image, so a bond may cross the cell's edge. An IAO charge is an atom's charge in our DFT code's intrinsic atomic orbitals. This thin cell's gap is wider than the bulk's, so it can hold a carrier on atoms that it would leave in a thick layer.", "bonds_in_HSE06": {"broken": ["O89–Al143", "O89–Al160", "Al160–H271", "Al166–H271"], "formed": ["O89–H271", "Al160–Al166", "Al160–O236"]}, "barrier_eV": {"HSE06": 2.64, "HISS": 2.88, "r²SCAN": 2.69}, "reverse_barrier_eV": {"HSE06": 0.83, "HISS": 0.89, "r²SCAN": 0.66}, "reaction_energy_eV": {"HSE06": 1.81, "HISS": 1.99, "r²SCAN": 2.03}, "agreement_of_the_functionals": {"spread_of_the_barrier": "0.24 eV, or 9% of HSE06's barrier", "all_give_the_reaction_energy_one_sign": true}, "paths": {"HSE06": {"distance_along_it_angstrom": [0.0, 1.28, 2.32, 2.56, 3.72, 5.17, 5.91], "uncorrected_energy_eV": [0.0, 0.37, 0.16, 0.3, 2.66, 1.88, 1.82], "lengths_angstrom": {"O89–Al143": [2.18, 2.28, 2.0, 2.01, 2.18, 2.2, 2.54], "O89–Al160": [1.79, 2.16, 3.03, 3.0, 2.87, 3.24, 3.1], "O89–H271": [2.79, 2.63, 2.81, 2.61, 1.31, 0.97, 0.98], "Al160–Al166": [3.26, 3.02, 2.96, 2.93, 2.79, 2.62, 2.6], "Al160–O236": [3.22, 2.1, 1.79, 1.8, 1.81, 1.82, 1.83], "Al160–H271": [1.67, 1.68, 1.68, 1.68, 1.88, 2.32, 2.39], "Al166–H271": [1.79, 1.74, 1.76, 1.83, 2.75, 3.74, 3.79]}}, "r²SCAN": {"distance_along_it_angstrom": [0.0, 1.02, 1.87, 2.59, 3.55, 4.67, 5.73], "uncorrected_energy_eV": [0.0, 0.29, 0.2, 0.67, 2.7, 2.13, 2.04], "lengths_angstrom": {"O89–Al143": [2.16, 2.28, 2.03, 2.01, 2.15, 2.11, 2.53], "O89–Al160": [1.79, 1.93, 2.85, 2.97, 2.86, 3.22, 3.08], "O89–H271": [2.78, 2.62, 2.84, 2.37, 1.29, 0.97, 0.99], "Al160–Al166": [3.25, 3.09, 2.97, 2.91, 2.78, 2.63, 2.6], "Al160–O236": [3.2, 2.44, 1.82, 1.81, 1.82, 1.81, 1.83], "Al160–H271": [1.67, 1.67, 1.68, 1.67, 1.88, 2.26, 2.38], "Al166–H271": [1.78, 1.74, 1.75, 1.99, 2.78, 3.62, 3.79]}}}, "hydrogen's_vibrations_in_r²SCAN": {"moving_atoms_with_all_others_held": ["H271"], "harmonic_modes_per_cm": {"start": [799, 974, 1747], "top": ["1279i", 1015, 1338], "end": [928, 1152, 3147]}, "zero_point_energy_to_add_eV": {"barrier": {"H": -0.072, "D": -0.051}, "reverse_barrier": {"H": -0.178, "D": -0.126}, "reaction_energy": {"H": 0.106, "D": 0.075}}}, "rates": {"about": "Estimates as (kT/h) exp(−barrier/kT), with any zero-point term above, and with no entropy or tunnelling. They are for atoms that already lie as at that end, so the supply of a reactant isn't in them. A barrier under 0.15 eV has none, nor has a path with no top between its ends, or an end that is held or that lies over a dip. The isotope ratio is from the harmonic partition functions of the modes above. An error of 0.1 eV is a factor of 18 at 125 °C, and of 6 at 400 °C.", "forward at 125 °C": {"log10_per_second": {"HSE06": -19.6, "HISS": -22.6, "r²SCAN": -20.2}, "spread_in_decades": 3.0, "rate_over_that_with_D_for_every_moving_H": 2.0}, "forward at 400 °C": {"log10_per_second": {"HSE06": -6.1, "HISS": -7.9, "r²SCAN": -6.5}, "spread_in_decades": 1.8, "rate_over_that_with_D_for_every_moving_H": 1.6}, "reverse at 125 °C": {"log10_per_second": {"HSE06": 4.7, "HISS": 3.9, "r²SCAN": 6.8}, "spread_in_decades": 2.9, "rate_over_that_with_D_for_every_moving_H": 4.7}, "reverse at 400 °C": {"log10_per_second": {"HSE06": 8.3, "HISS": 7.8, "r²SCAN": 9.5}, "spread_in_decades": 1.7, "rate_over_that_with_D_for_every_moving_H": 2.6}}, "electrons_in_HSE06": {"gap of amorphous InGa₃Zn₂O₈, eV": 2.86, "start": {"iao_charges": {"H271": -0.24, "Al160": 1.28, "Al166": 1.32, "O89": -0.79}}, "top": {"iao_charges": {"H271": 0.19, "Al160": 0.96, "Al166": 1.12, "O89": -0.71}, "localised orbitals over the valence edge of amorphous InGa₃Zn₂O₈": [{"eV": 1.55, "spin": "both", "filling": 1.0, "largest_shares": {"H271": 0.24, "Al160": 0.16, "Al166": 0.14, "O89": 0.11}}]}, "end": {"iao_charges": {"H271": 0.38, "Al160": 0.88, "Al166": 0.97, "O89": -0.69}, "localised orbitals over the valence edge of amorphous InGa₃Zn₂O₈": [{"eV": 2.07, "spin": "both", "filling": 1.0, "largest_shares": {"Al160": 0.3, "Al166": 0.28, "O139": 0.06, "O236": 0.06}}]}}, "ends_in_HSE06": {"start": [{"atom": "H271", "bonds_angstrom": {"Al160": 1.673, "Al166": 1.791}, "bond_angles_degrees": [140.6]}, {"atom": "Al160", "bonds_angstrom": {"H271": 1.673, "O194": 1.752, "O244": 1.76, "O89": 1.793}, "bond_angles_degrees": [101.7, 105.5, 105.7, 107.1, 116.9, 119.1]}, {"atom": "Al166", "bonds_angstrom": {"O139": 1.71, "O209": 1.745, "O208": 1.773, "H271": 1.791}, "bond_angles_degrees": [95.5, 106.8, 107.7, 108.3, 112.6, 125.5]}, {"atom": "O89", "bonds_angstrom": {"Al160": 1.793, "Ga9": 1.995, "Ga5": 2.003, "Al143": 2.181}, "bond_angles_degrees": [92.2, 92.9, 106.9, 112.8, 120.2, 127.2]}], "end": [{"atom": "H271", "bonds_angstrom": {"O89": 0.984}}, {"atom": "Al160", "bonds_angstrom": {"O236": 1.828, "O244": 1.837, "O194": 1.842, "Al166": 2.603}, "bond_angles_degrees": [80.3, 98.0, 98.4, 104.5, 122.1, 144.3]}, {"atom": "Al166", "bonds_angstrom": {"O139": 1.755, "O209": 1.772, "O208": 1.867, "Al160": 2.603}, "bond_angles_degrees": [85.5, 96.5, 101.9, 106.1, 110.7, 151.6]}, {"atom": "O89", "bonds_angstrom": {"H271": 0.984, "Ga9": 1.924, "Ga5": 1.927}, "bond_angles_degrees": [102.5, 108.8, 118.6]}]}, "near_atoms_in_HSE06_angstrom": {"start": {"H271": [-0.77, 0.93, -0.71], "O89": [0.71, -0.93, 0.74], "Al160": [0.75, 0.26, -0.6], "Ga5": [-0.42, -0.33, 2.27], "O194": [1.7, 1.61, -0.01], "O135": [-0.41, 1.58, 1.78], "O244": [1.32, -0.64, -2.01], "Al166": [-1.6, 2.51, -0.53], "O118": [-1.83, -1.99, 0.35], "Al181": [0.74, 2.7, 1.06], "Al143": [-0.19, -2.92, 0.71], "Ga9": [2.41, -1.62, 1.52], "O255": [-1.48, -0.86, -2.56], "O96": [-0.13, -2.32, 2.5], "O236": [0.38, 2.96, -2.31], "O208": [-0.45, 3.67, 0.15], "Al161": [0.32, -0.82, -3.54], "O97": [3.38, -1.77, -0.11], "Al165": [3.02, -1.32, -1.9], "O93": [2.97, -0.06, 2.43], "O209": [-2.95, 2.44, 0.58], "O139": [-2.23, 2.55, -2.12], "O92": [1.64, -3.61, 0.81], "O217": [0.13, 0.91, -3.96], "Al151": [-0.93, 2.28, -3.4]}, "top, those over 0.1 Å from the start": {"H271": [0.0, 0.0, 0.0], "O89": [0.58, -0.88, 0.78], "Al160": [0.8, 1.03, -1.36], "O194": [1.81, 1.66, -0.03], "O135": [-0.43, 1.63, 1.88], "O244": [1.36, -0.48, -2.16], "Al166": [-1.53, 2.24, -0.44], "Ga9": [2.36, -1.38, 1.47], "O236": [0.69, 2.57, -2.3], "O208": [-0.4, 3.57, 0.07], "O97": [3.34, -1.67, -0.11], "O93": [2.96, 0.12, 2.4], "O139": [-2.12, 2.47, -2.06], "O217": [0.06, 0.86, -4.07], "Al151": [-1.01, 2.18, -3.46]}, "end, those over 0.1 Å from the start": {"H271": [1.26, 0.07, 0.6], "O89": [0.92, -0.76, 1.01], "Al160": [0.59, 1.12, -1.44], "O135": [-0.4, 1.64, 1.91], "O244": [1.29, -0.45, -2.1], "Al166": [-1.59, 2.27, -0.58], "Al143": [-0.22, -3.02, 0.73], "Ga9": [2.53, -1.63, 1.6], "O236": [0.68, 2.69, -2.37], "O208": [-0.45, 3.62, 0.03], "Al165": [2.94, -1.18, -1.85], "O93": [3.13, -0.1, 2.54], "O139": [-2.23, 2.67, -2.17], "O217": [0.05, 0.89, -4.02], "Al151": [-1.05, 2.23, -3.49]}}, "other_routes_in_r²SCAN": ["Its end relaxed to the start's bonds, or most of the way.", "Its end relaxed to the start's bonds, or most of the way."], "run_times": ["r²SCAN relaxation in our DFT code (270 atoms): 85 s on 16 vCPUs (AMD EPYC).", "r²SCAN single point with a search for lower states in our DFT code, 4 runs (270 atoms): 137 to 572 s each on 16 vCPUs (AMD EPYC, Intel Xeon).", "sketches of the reaction's routes from a model of springs: 7 s on 2 vCPUs (AMD EPYC).", "searches for saddles and their ends with a learned potential, and not DFT (270 atoms): 41 s on one shared H100.", "r²SCAN single point in our DFT code, 4 runs (270 atoms): 38 to 84 s each on 16 vCPUs (AMD EPYC, Intel Xeon).", "r²SCAN relaxation of a reaction's end in our DFT code, 6 runs (270 atoms): 76 to 283 s each on 16 vCPUs (AMD EPYC, Intel Xeon).", "r²SCAN elastic band in our DFT code (270 atoms): 948 s on 16 vCPUs (Intel Xeon).", "HSE06 relaxation in our DFT code (270 atoms): 25 s on one H200.", "HSE06 single point with a search for lower states in our DFT code (270 atoms): 588 s on 32 vCPUs (AMD EPYC).", "HSE06 relaxation of a reaction's end in our DFT code, 2 runs (270 atoms): 17 to 26 s each on one H200.", "HSE06 elastic band in our DFT code (270 atoms): 135 s on one H200.", "HSE06 single point with a search for lower states in our DFT code, 3 runs (270 atoms): 34 to 40 s each on one H200.", "HISS single point with a search for lower states in our DFT code, 3 runs (270 atoms): 52 to 88 s each on one H200.", "HISS single point with a search for lower states in our DFT code (270 atoms): 559 s on 32 vCPUs (AMD EPYC).", "r²SCAN displacements of hydrogen in our DFT code, 3 runs (270 atoms): 168 to 510 s each on 16 vCPUs (AMD EPYC, Intel Xeon)."]}